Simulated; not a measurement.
{"formula": "K3VF6", "space_group": "C2/m", "property": "magnetocrystalline anisotropy and orbital moments", "method": {"name": "r²SCAN with spin–orbit coupling, in the projected form, by second variation", "program": "dft", "known_error": "Our tests hardly cover such a crystal, and so don't give its error. r²SCAN has no unique form for spins that can tilt. On 60 random magnets with small cells, in the DFT code but with older PAW data and coarser k-meshes, the spin–orbit part in its multicollinear form, which we trust less, differed from the projected form's by a median of 21%, and had the other sign for 6. In the projected form, second variation came within 10% of self-consistent runs for 56 of the 58 of those that had both."}, "notes": ["These values belong to the calculated collinear order, which may well not be the real one, and another order would have others.", "The remaining notes are on the crystal's structure and ground state.", "In our tests on five chlorides and bromides, the gap in r²SCAN with a U was up to 1.5 eV too narrow. We have tested no fluoride, whose gap may be several eV too narrow.", "r²SCAN+U can choose the wrong magnetic order, or give one to a crystal that really has none.", "With a U, an order of the d orbitals can distort a crystal far more than it really does."], "caution": "Some of these results are doubtful; see the notes after them.", "values": {"anisotropy_constant_MJ_per_m3": 0.0044, "anisotropy_energy_meV_per_magnetic_atom": 0.0046, "hard_axis": "[0.08 0 1]", "direction_is_clear_of_the_known_error": false, "spin_magnetisation_T": 0.14, "orbital_moments_μB": {"spins along b": {"V": -0.036}, "spins along [403]": {"V": -0.038}}}, "structure": {"cell": {"a": 10.429, "b": 6.074, "c": 6.266, "beta": 123.52}, "sites": [["K", "2a", 0, 0, 0], ["K", "4i", 0.241, 0, 0.7279], ["V", "2d", 0, 0.5, 0.5], ["F", "4i", 0.2918, 0, 0.1943], ["F", "8j", 0.0577, 0.2744, 0.347]], "relaxed_in": "r²SCAN+U (U = 1 eV on V)", "starting_structure": "a calculated one from the Materials Cloud three-dimensional crystals database, as copied in the data set Massive Atomic Diversity"}, "ground_state": {"method": "r²SCAN+U", "program": "dft", "energy_above_hull_meV_per_atom": 5, "magnetic_order": "ferromagnetic", "kind_of_order_is_decided_in_this_method": false}, "notes_on_the_results": {"notes": ["These values may be far off, even in sign, since it is an insulator whose V has 2 of one spin's d orbitals, and none of the other's, over 80% full.", "Spin–orbit coupling is added to the collinear state by second variation. In r²SCAN the spin moments within atomic spheres are V 1.53 μB. This calculation leaves out the U, so its moments and gap differ from the ground state's. Without spin–orbit coupling, and on a rough k-mesh, the gap is about 1.2 eV.", "The easiest direction comes out as b. Spins along [403] cost 0.0046 meV per magnetic atom more, and along [0.08 0 1], the hardest, 0.1595. The barrier between the first two is K = 0.0044 MJ/m³. K is less than semilocal functionals usually miss by in an insulator, so which direction is easier isn't settled.", "In meV per magnetic atom, the energy along [403] less that along b is made of +0.0040 from spin–orbit coupling in second variation and +0.0006 from the dipolar fields between the atoms (without a sample's shape). Half the change in each element's spin–orbit energy is K +0.0001, V +0.0045, F −0.0006. That splits what two elements cause together equally between them, and would add up to the first part if second order were exact.", "Orbital moments are means over a site's atoms, projected on orthogonalised (Löwdin) atomic orbitals, in second variation, and positive where parallel to the atom's spin.", "The anisotropy field 2|K|/M would be 0.079 T and the hardness 0.53, but no field, magnetic hardness or energy product is given as a value, since K's sign isn't settled.", "The dipolar part is summed over the spin density of the run without spin–orbit coupling. It leaves out each atom's field on itself, taking an atom to be all the points that lie nearest to it. With touching spheres as the atoms, it would be +0.0014 meV per magnetic atom, in place of +0.0006.", "In its projected form, r²SCAN sees the spin density only along the direction that is being tested, so a tilt of the spins away from that direction has no exchange field.", "The finest k-mesh has 480 points, with a smearing of 0.05 eV. The directions are compared by their free energies at that smearing. The PAW data and the cutoff, of 627 eV, are the defaults of the DFT code.", "The anisotropy is for 0 K, and includes the dipolar energy. We haven't tested the orbital moments against measurements. The anisotropy belongs to the distorted crystal, and can be quite different in space group Fm-3m, with which the relaxation began.", "The remaining notes are on the crystal's structure and ground state.", "The crystal's relaxation moved far from the starting structure.", "The crystal's relaxation began in space group Fm-3m with 10 atoms in the primitive cell, and didn't keep that symmetry.", "The crystal lies 5 meV per atom above another structure of this formula, one built by analogy in space group P2_1/c.", "The magnetic order is undecided, since the lowest states are too close to rank with confidence."]}, "run_times": {"this_property": ["r²SCAN single point (10 atoms, 60 k-points, spin-polarised): 23 s on 4 vCPUs (Intel Xeon).", "NumPy and SciPy, dipolar sum over the spin density: 7 s on 4 vCPUs (Intel Xeon).", "r²SCAN single point with force-theorem magnetic anisotropy, continued from the converged state (10 atoms, 60 k-points, 480-point k-mesh for the non-self-consistent bands, spin-polarised): 91 s on 4 vCPUs (Intel Xeon).", "Together these used 8.1 vCPU-minutes."]}}